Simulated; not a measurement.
{"formula": "CsBaBiI6", "space_group": "P312", "property": "orbital make-up of the electronic states", "method": {"name": "r²SCAN+rVV10, with Löwdin's projections of the states", "program": "our DFT code", "known_error": "In our tests on 61 crystals, our DFT code and VASP agreed within 0.05 eV on a centre and 1 point on a share nine times in ten, but another choice of orbitals often changes a share by 10 to 60% of itself, and typically moves a centre by 0.1 eV, or by 0.3 for an early metal's d and 0.7 for a metal's p."}, "notes": ["Our DFT code projects the states on free atoms' orbitals, made orthogonal by Löwdin's method, and our own script averages over energy, so counts and shares are approximate.", "A shell's centre is the mean energy of the middle 80% of its filled states, over all its element's atoms, and its marks are the means around their 10% and 90% points. Its count includes its share of the bonds, so a formally empty shell has one too.", "Energies are from the valence-band top, and states are counted down to −17 eV. A shell may have gaps between its marks, so its centre is a mean and needn't be a level. Weight in a distant band can pull a mark far out, and the centre too.", "The shares of the highest filled and the lowest empty state are means over any states that are degenerate with them. Those within 0.3 eV can differ, since a flatter band nearby can outweigh that state.", "The rest of the states lies in shells that aren't named, such as most elements' outer s, or in no orbital, as between the atoms. Most metals' empty p shells aren't projected on, so their neighbours' counts and shares take in part of that weight.", "The empty d shell of Ba is projected on for the shares, and not for the counts.", "The empty d shell of Cs isn't projected on, so the other atoms' shares take in part of that weight.", "The d shell of Ba is wide enough to take in part of the neighbours' states, so its weight in the filled states can be too high.", "These states are calculated without spin–orbit coupling, which would split Ba 5p, Bi 6p, Cs 5p and I 5p.", "The remaining notes are on the crystal's structure and ground state.", "Without spin–orbit coupling, the gap in r²SCAN+rVV10 of a compound of Pb, Bi or Po can be far wider than the real one, as it is in PbTe and Bi₂Te₃.", "With spin–orbit coupling a gap in r²SCAN+rVV10 is usually too narrow, so it needn't be nearer the real one than the gap without."], "values": {"filled_shells": {"Cs 5p": {"electrons_per_atom": 6.0, "centre_eV": -7.01, "lower_mark_eV": -7.1, "upper_mark_eV": -7.0}, "Ba 5p": {"electrons_per_atom": 6.0, "centre_eV": -11.87, "lower_mark_eV": -12.2, "upper_mark_eV": -10.9}, "Bi 6s": {"electrons_per_atom": 2.0, "centre_eV": -9.75, "lower_mark_eV": -12.2, "upper_mark_eV": -4.0}, "Bi 6p": {"electrons_per_atom": 2.3, "centre_eV": null, "lower_mark_eV": null, "upper_mark_eV": -2.4}, "I 5p": {"electrons_per_atom": 5.5, "centre_eV": -0.77, "lower_mark_eV": -2.2, "upper_mark_eV": -0.1}}, "shares_within_0.3_eV_of_the_valence_band_top_percent": {"I 5p": 95, "Bi 6s": 2, "Ba 5d": 1, "the rest": 1}, "shares_within_0.3_eV_of_the_conduction_band_bottom_percent": {"Bi 6p": 55, "I 5p": 28, "Ba 5d": 5, "the rest": 12}, "shares_of_the_highest_filled_state_percent": {"I 5p": 95, "Bi 6s": 4, "Ba 5d": 1, "the rest": 1}, "shares_of_the_lowest_empty_state_percent": {"Bi 6p": 56, "I 5p": 26, "Ba 5d": 6, "the rest": 13}}, "structure": {"cell": {"a": 8.52, "c": 7.673}, "sites": [["Cs", "1a", 0, 0, 0], ["Ba", "1d", "1/3", "2/3", 0.5], ["Bi", "1f", "2/3", "1/3", 0.5], ["I", "6l", 0.3902, 0.0304, 0.7412]], "relaxed_in": "r²SCAN+rVV10", "starting_structure": "a calculated one from the Alexandria database"}, "ground_state": {"method": "r²SCAN+rVV10", "program": "our DFT code", "energy_above_hull_meV_per_atom": 88, "magnetic_order": "none"}, "notes_on_the_results": {"notes": ["Part of Bi 6p lies far down, among the s bands, which pull its lower mark down to −9.4 eV, and can pull its centre too, which comes out at −3.02 eV, so neither is given as a value.", "The highest energy at which Cs 5p holds most of the states is −6.96 eV, and the next band begins 4.35 eV above that. The highest energy at which Ba 5p holds most of the states is −12.01 eV, with no empty range between that and the next filled states."]}, "run_times": {"this_property": ["Our DFT code, r²SCAN+rVV10 single point with density of states, 2 runs (9 atoms, 4×4×4 k-mesh, 8×8×8 k-mesh for the density of states): 60 to 66 s each on 16 vCPUs (Intel Xeon).", "Of these, the runs added for the analysis of the shells (methods run: r²SCAN+rVV10) used 18 vCPU-minutes.", "Of these, the runs added for the analysis of the band edges (methods run: r²SCAN+rVV10) used 16 vCPU-minutes.", "A calculation may also rest on runs that weren't added for it."]}}